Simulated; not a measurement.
{"film": "amorphous Ga₂O₃", "guest": "V", "method": "Plane-wave PAW DFT in our DFT code, at Γ, in fixed periodic cells with one added atom of the guest. Many starts were proposed by a learned potential, and r²SCAN found every structure here, with a cutoff of 330 eV, coarse grids and a held total spin. Energies are single points at those structures, with a free spin and the program's search for lower electronic states, in r²SCAN, r²SCAN+rVV10 and PBEsol at 570 eV, and in HSE06 and DD-PBE0 at 510 eV. (The cutoffs are smooth, and the program's warnings quote their upper ends, 10% higher.) Another method may prefer another site, spin or path than r²SCAN's. DD-PBE0 is PBE0 with 1/ε∞ of exact exchange, here 0.29. A full shell with a wide gap was tested for a magnetic state only in r²SCAN. There is no spin–orbit coupling, and no thermal or zero-point term. A cell's highest filled and lowest empty Kohn–Sham levels are given where they lie at the guest, shifted for its images, which can put them outside the gap.", "cells": "The film is modelled by 6 periodic cells, with no surface, which were chosen from 8 for a low energy and a wide gap. First the learned potential PET-MAD-S 1.6 quenched them from the melt at a median rate of about 50 K/ps, with springs to keep hot anions from pairing. r²SCAN, in an earlier build of our DFT code, then aged each by keeping whichever of over 100 local disturbances lowered it, and r²SCAN+rVV10 relaxed it to zero stress. This record uses 2 of them.", "check_against_measurements": "We found no measured energy of solution or charge level to check these against. Ten ions' bonds in silica, two silicate glasses and As₂Se₃ were a mean of 3.7% from those in X-ray absorption, and mostly too long, which missed our mark of 3%. The measured ions have compensating charges nearby, which these lack, and six are in a glass of another composition.", "known_errors": "Cells scatter by a median 0.14 eV, and in 10 trials another seed's first search moved the stablest energy by a mean of 0.15 eV (each about 6% of a typical one), and at worst by 0.65 eV. In cells four times as large, 9 energies at charge +1 moved by a mean of 0.02 eV (about 1%), 16 at +2 by 0.10 eV (2%), and 10 at higher charges by 0.25 eV (5%), and at worst by 0.53 eV. About a tenth of charged sites have a potential that is centred away from the guest, and can be further off. VASP's r²SCAN, at the same structures, differed from 21 energies of solution by a mean of 0.04 eV (1.5%). A search twice as hard found a site over 0.1 eV lower for 16 of 81 charges, and ended that much higher for 3. Real films have rarer and deeper sites, and other defects, than a few small cells do, and their density may differ.", "film_alone": {"atoms_in_a_cell": {"Ga": 42, "O": 63}, "density_g_per_cm3": 5.33, "r²SCAN_permittivity_at_Γ_as_a_median_of_three_cells": {"static": 11.27, "optical": 3.47}, "gap_at_Γ_eV": {"r²SCAN": 2.6, "r²SCAN+rVV10": 2.55, "PBEsol": 1.95, "HSE06": 3.78, "DD-PBE0": 4.93}}, "definitions": "An energy of solution is that of moving one atom from its own crystal (bcc V, relaxed in each semilocal method on a dense mesh), or from the vacuum, to the lowest site found in a cell. Any electrons go to or from the middle of that method's gap. A real contact sets another Fermi level, and each eV higher adds the charge × 1 eV, so a negative energy needn't mean that the metal dissolves. A charge is the whole cell's, and needn't be the guest's oxidation state. Its images are corrected by Kumagai and Oba's scheme. Charges from 0 to +5 were tried. A learned potential relaxed over 100 starts in a cell, in its voids and its bonds, and at each charge r²SCAN relaxed the lowest few and some others. In cell 1 r²SCAN also started from low sites found there for Ti, Mn and Sn. In cell 2 r²SCAN also started from low sites found there for Mn, Ti and Ru. The guest replaces no atom, so a slow reaction with the film could end lower. A charge has values only if r²SCAN leaves no loose electron, hole or spin in the film in at least half of the cells, though the film's own bonds may take up or give a pair of electrons. A level under 0 or over the gap lies in a band. Two of the film's atoms count as bonded up to 0.33 Å over their covalent radii's sum, unless both are Si, Ge, B or P and they share two or more N, O or C neighbours. A bond is listed as broken or made only if their distance also changes by over 0.5 Å, and a metal's contacts with metals, Si or Ge aren't listed.", "references'_moments_μB": {"the_free_atom": 5.0}, "methods_agree_on": {"the_sign_from_its_crystal": true, "the_sign_from_the_free_atom": true}, "doubts": ["Some of these results are doubtful; see the notes after them."], "notes_on_the_results": {"doubts": ["At charge +3 in cell 1, the program questions the state or energy in PBEsol (changed_orbitals).", "At charge +3 in cell 2, in r²SCAN, r²SCAN+rVV10, PBEsol, HSE06 and DD-PBE0, an electron lies in the film, away from the guest.", "At charge +3 in cell 2, the state in PBEsol has a moment of about 0 μB, but the structure was found with 2.", "At charge +3 in cell 2, the program questions the state or energy in HSE06 and DD-PBE0 (gap_may_close).", "At charge +3, the cells' sites rank quite differently in PBEsol, HSE06 and DD-PBE0 than in r²SCAN, so the mean there is probably too high, and its levels unsure."]}, "run_times": ["the guest's starting places, by geometry alone, 2 runs: 6 to 7 s each on 4 vCPUs (AMD EPYC 9755).", "relaxations with a learned potential, and not DFT, 24 runs (106 atoms): 3 to 19 s each on one shared H100.", "relaxations at each charge, in r²SCAN at the searches' cutoff, in our DFT code, 2 runs (106 atoms): 143 to 178 s each on one H100.", "relaxations at each charge, in r²SCAN at the searches' cutoff, in our DFT code, 10 runs (106 atoms): 111 to 881 s each on 4 vCPUs (AMD EPYC 9755).", "single points in r²SCAN, then r²SCAN+rVV10, then PBEsol, with the search for lower states, in our DFT code, 10 runs (105 to 106 atoms): 54 to 449 s each on 8 vCPUs (AMD EPYC, AMD EPYC 9755).", "single points in HSE06, then DD-PBE0, with the search for lower states, in our DFT code, 2 runs (105 atoms): 13 s each on one H200.", "relaxations of the film with the guest taken out, in r²SCAN at the searches' cutoff, in our DFT code, 2 runs (105 atoms): 282 to 621 s each on 4 vCPUs (AMD EPYC 9755).", "single points in r²SCAN, with the search for lower states, in our DFT code, 2 runs (105 atoms): 163 to 239 s each on 8 vCPUs (AMD EPYC 9755).", "single points in HSE06, then DD-PBE0, with the search for lower states, in our DFT code, 8 runs (106 atoms): 14 to 57 s each on one H100.", "the free atom in r²SCAN, in our DFT code (1 atoms): 92 s on 8 vCPUs (AMD EPYC).", "the free atom in r²SCAN+rVV10, in our DFT code (1 atoms): 97 s on 8 vCPUs (AMD EPYC).", "the free atom in PBEsol, in our DFT code (1 atoms): 85 s on 8 vCPUs (AMD EPYC).", "the free atom in HSE06, in our DFT code (1 atoms): 114 s on 8 vCPUs (AMD EPYC).", "the free atom in DD-PBE0, in our DFT code (1 atoms): 331 s on 8 vCPUs (AMD EPYC 9755).", "the guest's own crystal, relaxed in r²SCAN, in our DFT code (1 atoms): 15 s on 8 vCPUs (AMD EPYC).", "the guest's own crystal, relaxed in r²SCAN+rVV10, in our DFT code (1 atoms): 14 s on 8 vCPUs (AMD EPYC).", "the guest's own crystal, relaxed in PBEsol, in our DFT code (1 atoms): 9 s on 8 vCPUs (AMD EPYC)."]}